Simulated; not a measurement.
{"material": "amorphous Hf₀.₇In₀.₃O₁.₈₅ on GaN", "family": "amorphous insulators on GaN and silicon carbide", "design": {"channel": "GaN", "host": "Hf", "guest": "In", "share": 0.3, "nitrogen": 0}, "what": "one periodic stack of amorphous Hf₀.₇In₀.₃O₁.₈₅ and GaN(0001), with two interfaces", "formula": "Ga120Hf28In12H18N120O83", "method": "Quenched from the melt with the learned potential PET-MAD, and partly relaxed in r²SCAN with the channel's inner planes held. The barriers use this stack's line-up, HSE06 edges for the channel, and dielectric-dependent PBE0 edges for the vibrating glass. The channel is two mirrored halves, whose backs are capped with hydrogen and face each other across a gap.", "check_against_measurements": {"summary": "Barriers for holes were compared with 18 photoemission values from three groups, mostly of simple oxides on GaN. A change of insulator within one group's values was 0.63 eV off, against 1.03 eV for predicting no change, but among the metal oxides alone it was hardly better than predicting no change. Barriers for electrons failed the same check (1.6 eV off, no better than no change), and oxynitrides, the interface's own dipole and the other properties are unchecked.", "properties": {"barrier for holes": {"bar": "missed, with an error in a change of 0.63 eV, where 0.5 was allowed and predicting no change gives 1.03", "least_change_taken_as_resolved": "0.65 eV"}}, "failed": {"barrier for electrons": "an error in a change of 1.63 eV, against a bar of 0.50 and 1.60 for predicting no change"}}, "known_limit": "Against 12 measured cases on GaN and SiC, ten of this method's conduction edges were within about 0.8 eV, as often high as low. MgO's was about 3 eV too low, and that of an oxide of Al and Ti 1.5 eV too high. So a change in the barrier for electrons between insulators was no better than predicting none.", "caveats": ["By our own rule, a cell is partly crystallised if its cations' strongest Bragg peak is over half a perfect crystal's. Glassy ones have 0.15 to 0.4 of it, and some lie between.", "The hybrid's gaps of these glasses can miss those of real films by about 2 eV either way. Silica's is 9.9 eV against a measured 8.9 (Afanas'ev and Stesmans, 2000), and MgO's barriers on GaN are 2.3 eV for holes and 0.1 for electrons, against a measured 1.2 and 2.8 (Supardan and colleagues, 2019)."], "against_photoemission": "This very pair wasn't compared. In the check's HfO₂ on GaN, the barrier for holes is 0.31 eV above the median of 2 series of measurements (whose values span 1.3 eV). This design may miss by another amount.", "quench_ps": 13.8, "partly_crystallised": false, "strongest_bragg_peak_of_the_cations": 0.234, "barriers_ev": {"electrons": 0.552, "holes": 1.169}, "r2scan_gap_at_one_k_point_ev": 2.135, "largest_force_left_ev_angstrom": 0.054, "structure_from_learned_potential": {"lattice_angstrom": [[9.567, 5.524, 0.0], [-9.567, 5.524, 0.0], [0.0, 0.0, 46.399]], "sites_fractional": [["Ga", 0.005, 0.5079, 0.6092], ["Ga", 0.1663, 0.8372, 0.6014], ["Ga", 0.004, 0.006, 0.6033], ["Ga", 0.1693, 0.3419, 0.6078], ["Ga", 0.3384, 0.6709, 0.604], ["Ga", 0.3351, 0.1703, 0.6042], ["Ga", 0.501, 0.5001, 0.6026], ["Ga", 0.6725, 0.8341, 0.6017], ["Ga", 0.5003, 0.9991, 0.6048], ["Ga", 0.6705, 0.3304, 0.6036], ["Ga", 0.8349, 0.6682, 0.6013], ["Ga", 0.8317, 0.161, 0.6086], ["N", 0.1692, 0.6684, 0.5914], ["N", 0.3362, 0.0036, 0.5903], ["N", 0.1703, 0.1763, 0.5913], ["N", 0.333, 0.5008, 0.5909], ["N", 0.504, 0.8356, 0.5904], ["N", 0.5042, 0.3339, 0.5907], ["N", 0.6672, 0.6651, 0.5888], ["N", 0.8366, 0.0041, 0.5902], ["N", 0.6697, 0.1637, 0.5916], ["N", 0.8385, 0.4991, 0.591], ["N", 0.9995, 0.8382, 0.5892], ["N", 0.9981, 0.3352, 0.595], ["Ga", 0.1662, 0.6656, 0.549], ["Ga", 0.3344, 0.001, 0.5485], ["Ga", 0.1674, 0.1688, 0.5491], ["Ga", 0.3324, 0.4993, 0.5488], ["Ga", 0.5002, 0.8337, 0.5485], ["Ga", 0.5007, 0.3331, 0.5486], ["Ga", 0.6666, 0.6663, 0.5475], ["Ga", 0.834, 0.0016, 0.5485], ["Ga", 0.6676, 0.1658, 0.5492], ["Ga", 0.8348, 0.4992, 0.5489], ["Ga", 0.9997, 0.8345, 0.5477], ["Ga", 0.9993, 0.3335, 0.5507], ["N", 0.0, 0.5, 0.5349], ["N", 0.1667, 0.8333, 0.5349], ["N", 0.0, 0.0, 0.5349], ["N", 0.1667, 0.3333, 0.5349], ["N", 0.3333, 0.6667, 0.5349], ["N", 0.3333, 0.1667, 0.5349], ["N", 0.5, 0.5, 0.5349], ["N", 0.6667, 0.8333, 0.5349], ["N", 0.5, 0.0, 0.5349], ["N", 0.6667, 0.3333, 0.5349], ["N", 0.8333, 0.6667, 0.5349], ["N", 0.8333, 0.1667, 0.5349], ["Ga", 0.0, 0.5, 0.4928], ["Ga", 0.1667, 0.8333, 0.4928], ["Ga", 0.0, 0.0, 0.4928], ["Ga", 0.1667, 0.3333, 0.4928], ["Ga", 0.3333, 0.6667, 0.4928], ["Ga", 0.3333, 0.1667, 0.4928], ["Ga", 0.5, 0.5, 0.4928], ["Ga", 0.6667, 0.8333, 0.4928], ["Ga", 0.5, 0.0, 0.4928], ["Ga", 0.6667, 0.3333, 0.4928], ["Ga", 0.8333, 0.6667, 0.4928], ["Ga", 0.8333, 0.1667, 0.4928], ["N", 0.1667, 0.6667, 0.479], ["N", 0.3333, 1.0, 0.479], ["N", 0.1667, 0.1667, 0.479], ["N", 0.3333, 0.5, 0.479], ["N", 0.5, 0.8333, 0.479], ["N", 0.5, 0.3333, 0.479], ["N", 0.6667, 0.6667, 0.479], ["N", 0.8333, 1.0, 0.479], ["N", 0.6667, 0.1667, 0.479], ["N", 0.8333, 0.5, 0.479], ["N", 0.0, 0.8333, 0.479], ["N", 1.0, 0.3333, 0.479], ["Ga", 0.1667, 0.6667, 0.4368], ["Ga", 0.3333, 1.0, 0.4368], ["Ga", 0.1667, 0.1667, 0.4368], ["Ga", 0.3333, 0.5, 0.4368], ["Ga", 0.5, 0.8333, 0.4368], ["Ga", 0.5, 0.3333, 0.4368], ["Ga", 0.6667, 0.6667, 0.4368], ["Ga", 0.8333, 1.0, 0.4368], ["Ga", 0.6667, 0.1667, 0.4368], ["Ga", 0.8333, 0.5, 0.4368], ["Ga", 0.0, 0.8333, 0.4368], ["Ga", 1.0, 0.3333, 0.4368], ["N", 0.0, 0.5, 0.423], ["N", 0.1667, 0.8333, 0.423], ["N", 0.0, 0.0, 0.423], ["N", 0.1667, 0.3333, 0.423], ["N", 0.3333, 0.6667, 0.423], ["N", 0.3333, 0.1667, 0.423], ["N", 0.5, 0.5, 0.423], ["N", 0.6667, 0.8333, 0.423], ["N", 0.5, 0.0, 0.423], ["N", 0.6667, 0.3333, 0.423], ["N", 0.8333, 0.6667, 0.423], ["N", 0.8333, 0.1667, 0.423], ["Ga", 0.0, 0.5, 0.3808], ["Ga", 0.1667, 0.8333, 0.3808], ["Ga", 0.0, 0.0, 0.3808], ["Ga", 0.1667, 0.3333, 0.3808], ["Ga", 0.3333, 0.6667, 0.3808], ["Ga", 0.3333, 0.1667, 0.3808], ["Ga", 0.5, 0.5, 0.3808], ["Ga", 0.6667, 0.8333, 0.3808], ["Ga", 0.5, 0.0, 0.3808], ["Ga", 0.6667, 0.3333, 0.3808], ["Ga", 0.8333, 0.6667, 0.3808], ["Ga", 0.8333, 0.1667, 0.3808], ["N", 0.1667, 0.6667, 0.367], ["N", 0.3333, 1.0, 0.367], ["N", 0.1667, 0.1667, 0.367], ["N", 0.3333, 0.5, 0.367], ["N", 0.5, 0.8333, 0.367], ["N", 0.5, 0.3333, 0.367], ["N", 0.6667, 0.6667, 0.367], ["N", 0.8333, 1.0, 0.367], ["N", 0.6667, 0.1667, 0.367], ["N", 0.8333, 0.5, 0.367], ["N", 0.0, 0.8333, 0.367], ["N", 1.0, 0.3333, 0.367], ["H", 0.3333, 1.0, 0.345], ["H", 0.1667, 0.1667, 0.345], ["H", 0.3333, 0.5, 0.345], ["H", 0.5, 0.8333, 0.345], ["H", 0.6667, 0.6667, 0.345], ["H", 0.6667, 0.1667, 0.345], ["H", 0.8333, 0.5, 0.345], ["H", 0.0, 0.8333, 0.345], ["H", 1.0, 0.3333, 0.345], ["Ga", 0.9958, 0.4945, 0.9983], ["Ga", 0.1596, 0.8276, 0.0007], ["Ga", 0.9953, 0.0007, 0.0002], ["Ga", 0.1645, 0.3323, 0.0007], ["Ga", 0.3308, 0.6637, 0.0009], ["Ga", 0.3285, 0.1673, 0.0012], ["Ga", 0.4987, 0.4981, 0.0009], ["Ga", 0.6643, 0.8306, 0.0002], ["Ga", 0.4958, 0.995, 0.0003], ["Ga", 0.6612, 0.3283, 0.9996], ["Ga", 0.8285, 0.6625, 0.9998], ["Ga", 0.8264, 0.161, 0.9992], ["N", 0.1605, 0.6614, 0.0139], ["N", 0.3283, 0.9971, 0.0131], ["N", 0.1633, 0.1658, 0.0146], ["N", 0.3317, 0.4981, 0.0143], ["N", 0.4984, 0.8314, 0.0142], ["N", 0.4983, 0.3315, 0.0145], ["N", 0.6647, 0.6651, 0.0141], ["N", 0.8275, 0.9972, 0.0144], ["N", 0.6615, 0.1629, 0.0137], ["N", 0.8291, 0.4957, 0.0129], ["N", 0.9948, 0.8304, 0.0136], ["N", 0.9949, 0.3282, 0.0132], ["Ga", 0.1655, 0.6655, 0.0558], ["Ga", 0.3329, 0.9996, 0.0557], ["Ga", 0.1661, 0.1666, 0.0562], ["Ga", 0.3332, 0.4997, 0.0561], ["Ga", 0.5003, 0.8333, 0.056], ["Ga", 0.5004, 0.3334, 0.0562], ["Ga", 0.6668, 0.6669, 0.056], ["Ga", 0.8326, 0.9999, 0.0559], ["Ga", 0.6665, 0.1664, 0.0557], ["Ga", 0.8331, 0.4995, 0.0553], ["Ga", 0.9992, 0.8331, 0.0557], ["Ga", 0.9991, 0.3326, 0.0554], ["N", 0.0, 0.5, 0.0698], ["N", 0.1667, 0.8333, 0.0698], ["N", 0.0, 0.0, 0.0698], ["N", 0.1667, 0.3333, 0.0698], ["N", 0.3333, 0.6667, 0.0698], ["N", 0.3333, 0.1667, 0.0698], ["N", 0.5, 0.5, 0.0698], ["N", 0.6667, 0.8333, 0.0698], ["N", 0.5, 0.0, 0.0698], ["N", 0.6667, 0.3333, 0.0698], ["N", 0.8333, 0.6667, 0.0698], ["N", 0.8333, 0.1667, 0.0698], ["Ga", 0.0, 0.5, 0.1119], ["Ga", 0.1667, 0.8333, 0.1119], ["Ga", 0.0, 0.0, 0.1119], ["Ga", 0.1667, 0.3333, 0.1119], ["Ga", 0.3333, 0.6667, 0.1119], ["Ga", 0.3333, 0.1667, 0.1119], ["Ga", 0.5, 0.5, 0.1119], ["Ga", 0.6667, 0.8333, 0.1119], ["Ga", 0.5, 0.0, 0.1119], ["Ga", 0.6667, 0.3333, 0.1119], ["Ga", 0.8333, 0.6667, 0.1119], ["Ga", 0.8333, 0.1667, 0.1119], ["N", 0.1667, 0.6667, 0.1257], ["N", 0.3333, 1.0, 0.1257], ["N", 0.1667, 0.1667, 0.1257], ["N", 0.3333, 0.5, 0.1257], ["N", 0.5, 0.8333, 0.1257], ["N", 0.5, 0.3333, 0.1257], ["N", 0.6667, 0.6667, 0.1257], ["N", 0.8333, 1.0, 0.1257], ["N", 0.6667, 0.1667, 0.1257], ["N", 0.8333, 0.5, 0.1257], ["N", 0.0, 0.8333, 0.1257], ["N", 1.0, 0.3333, 0.1257], ["Ga", 0.1667, 0.6667, 0.1679], ["Ga", 0.3333, 1.0, 0.1679], ["Ga", 0.1667, 0.1667, 0.1679], ["Ga", 0.3333, 0.5, 0.1679], ["Ga", 0.5, 0.8333, 0.1679], ["Ga", 0.5, 0.3333, 0.1679], ["Ga", 0.6667, 0.6667, 0.1679], ["Ga", 0.8333, 1.0, 0.1679], ["Ga", 0.6667, 0.1667, 0.1679], ["Ga", 0.8333, 0.5, 0.1679], ["Ga", 0.0, 0.8333, 0.1679], ["Ga", 1.0, 0.3333, 0.1679], ["N", 0.0, 0.5, 0.1817], ["N", 0.1667, 0.8333, 0.1817], ["N", 0.0, 0.0, 0.1817], ["N", 0.1667, 0.3333, 0.1817], ["N", 0.3333, 0.6667, 0.1817], ["N", 0.3333, 0.1667, 0.1817], ["N", 0.5, 0.5, 0.1817], ["N", 0.6667, 0.8333, 0.1817], ["N", 0.5, 0.0, 0.1817], ["N", 0.6667, 0.3333, 0.1817], ["N", 0.8333, 0.6667, 0.1817], ["N", 0.8333, 0.1667, 0.1817], ["Ga", 0.0, 0.5, 0.2239], ["Ga", 0.1667, 0.8333, 0.2239], ["Ga", 0.0, 0.0, 0.2239], ["Ga", 0.1667, 0.3333, 0.2239], ["Ga", 0.3333, 0.6667, 0.2239], ["Ga", 0.3333, 0.1667, 0.2239], ["Ga", 0.5, 0.5, 0.2239], ["Ga", 0.6667, 0.8333, 0.2239], ["Ga", 0.5, 0.0, 0.2239], ["Ga", 0.6667, 0.3333, 0.2239], ["Ga", 0.8333, 0.6667, 0.2239], ["Ga", 0.8333, 0.1667, 0.2239], ["N", 0.1667, 0.6667, 0.2377], ["N", 0.3333, 1.0, 0.2377], ["N", 0.1667, 0.1667, 0.2377], ["N", 0.3333, 0.5, 0.2377], ["N", 0.5, 0.8333, 0.2377], ["N", 0.5, 0.3333, 0.2377], ["N", 0.6667, 0.6667, 0.2377], ["N", 0.8333, 1.0, 0.2377], ["N", 0.6667, 0.1667, 0.2377], ["N", 0.8333, 0.5, 0.2377], ["N", 0.0, 0.8333, 0.2377], ["N", 1.0, 0.3333, 0.2377], ["H", 0.3333, 1.0, 0.2597], ["H", 0.1667, 0.1667, 0.2597], ["H", 0.3333, 0.5, 0.2597], ["H", 0.5, 0.8333, 0.2597], ["H", 0.6667, 0.6667, 0.2597], ["H", 0.6667, 0.1667, 0.2597], ["H", 0.8333, 0.5, 0.2597], ["H", 0.0, 0.8333, 0.2597], ["H", 1.0, 0.3333, 0.2597], ["Hf", 0.3362, 0.3552, 0.9347], ["Hf", 0.9763, 0.0206, 0.8095], ["O", 0.4649, 0.8444, 0.8565], ["O", 0.5787, 0.6195, 0.7485], ["O", 0.9421, 0.3655, 0.8455], ["O", 0.9474, 0.0832, 0.705], ["O", 0.7953, 0.7814, 0.8529], ["O", 0.5303, 0.6375, 0.8531], ["O", 0.6084, 0.1668, 0.856], ["O", 0.8375, 0.7559, 0.908], ["Hf", 0.4759, 0.1554, 0.9369], ["Hf", 0.8761, 0.936, 0.8837], ["O", 0.3945, 0.8098, 0.7408], ["O", 0.9819, 0.4677, 0.9589], ["O", 0.4932, 0.7994, 0.8023], ["O", 0.3553, 0.3052, 0.7342], ["O", 0.7155, 0.4397, 0.7424], ["O", 0.3319, 0.6828, 0.9623], ["O", 0.5125, 0.5099, 0.6423], ["In", 0.2085, 0.5597, 0.6741], ["O", 0.6352, 0.6026, 0.692], ["Hf", 0.4834, 0.95, 0.778], ["O", 0.2173, 0.647, 0.9028], ["O", 0.0822, 0.9203, 0.8061], ["O", 0.9775, 0.7276, 0.7356], ["O", 0.1448, 0.8509, 0.6402], ["In", 0.3143, 0.991, 0.6648], ["O", 0.7707, 0.3787, 0.796], ["O", 0.1157, 0.5576, 0.7158], ["In", 0.9971, 0.2675, 0.9344], ["Hf", 0.663, 0.974, 0.9324], ["O", 0.8431, 0.6526, 0.6403], ["O", 0.0402, 0.5539, 0.6497], ["O", 0.1957, 0.8047, 0.6932], ["O", 0.984, 0.1995, 0.801], ["O", 0.6481, 0.3083, 0.9593], ["Hf", 0.073, 0.5401, 0.8703], ["O", 0.938, 0.6062, 0.8746], ["O", 0.8433, 0.5477, 0.6924], ["In", 0.822, 0.4607, 0.9353], ["O", 0.4466, 0.5451, 0.9117], ["O", 0.302, 0.2848, 0.8509], ["O", 0.7978, 0.8304, 0.7335], ["O", 0.6823, 0.4976, 0.9109], ["In", 0.4319, 0.4371, 0.7667], ["O", 0.8493, 0.0838, 0.9081], ["O", 0.5057, 0.5015, 0.9612], ["Hf", 0.189, 0.7598, 0.7362], ["O", 0.4178, 0.0475, 0.8092], ["O", 0.6301, 0.4393, 0.8464], ["O", 0.484, 0.3389, 0.7998], ["Hf", 0.6457, 0.837, 0.8338], ["O", 0.8082, 0.1392, 0.9596], ["O", 0.3999, 0.6334, 0.6997], ["O", 0.0156, 0.0427, 0.7619], ["O", 0.1774, 0.3664, 0.6499], ["In", 0.6479, 0.1502, 0.6703], ["Hf", 0.2863, 0.6403, 0.8131], ["Hf", 0.0022, 0.7168, 0.6688], ["O", 0.9909, 0.0088, 0.9617], ["O", 0.1699, 0.2701, 0.9071], ["Hf", 0.6969, 0.2617, 0.7561], ["O", 0.4637, 0.8519, 0.911], ["O", 0.0326, 0.0564, 0.8534], ["O", 0.9284, 0.3753, 0.9037], ["Hf", 0.8385, 0.9662, 0.6705], ["O", 0.6518, 0.9702, 0.7504], ["O", 0.1887, 0.0721, 0.6979], ["In", 0.6716, 0.485, 0.6618], ["O", 0.3663, 0.6727, 0.6434], ["O", 0.7798, 0.8935, 0.802], ["O", 0.469, 0.1353, 0.6925], ["O", 0.1768, 0.341, 0.9608], ["O", 0.3692, 0.5097, 0.8015], ["O", 0.7627, 0.0104, 0.8558], ["Hf", 0.5306, 0.6782, 0.6657], ["Hf", 0.9442, 0.3504, 0.8013], ["O", 0.6422, 0.8662, 0.6912], ["In", 0.9998, 0.8559, 0.9403], ["Hf", 0.4502, 0.4431, 0.8338], ["Hf", 0.2144, 0.1387, 0.8809], ["O", 0.6938, 0.8206, 0.6409], ["O", 0.802, 0.1186, 0.6491], ["Hf", 0.3596, 0.1372, 0.7261], ["O", 0.6759, 0.3203, 0.6439], ["O", 0.2106, 0.9524, 0.7426], ["Hf", 0.4164, 0.6754, 0.8852], ["O", 0.0014, 0.0394, 0.6425], ["O", 0.3981, 0.2439, 0.9079], ["In", 0.9092, 0.426, 0.7144], ["O", 0.4893, 0.9897, 0.9597], ["O", 0.6609, 0.1313, 0.7934], ["O", 0.6599, 0.8203, 0.9596], ["O", 0.9304, 0.8408, 0.6854], ["Hf", 0.7631, 0.6003, 0.8726], ["O", 0.6161, 0.1211, 0.9096], ["O", 0.8206, 0.6572, 0.9593], ["Hf", 0.0177, 0.9352, 0.7265], ["Hf", 0.7583, 0.6317, 0.7267], ["In", 0.801, 0.2037, 0.8751], ["Hf", 0.4555, 0.9969, 0.879], ["Hf", 0.6484, 0.6572, 0.9327], ["O", 0.1634, 0.7014, 0.8388], ["Hf", 0.5623, 0.7795, 0.7296], ["O", 0.1189, 0.5142, 0.7912], ["O", 0.0619, 0.9798, 0.9034], ["O", 0.2918, 0.0084, 0.8606], ["In", 0.173, 0.193, 0.6663], ["O", 0.3314, 0.9794, 0.9151], ["O", 0.4947, 0.1201, 0.7526], ["Hf", 0.2247, 0.8954, 0.822], ["O", 0.6532, 0.8123, 0.9038], ["O", 0.4866, 0.9946, 0.6446], ["O", 0.3226, 0.1675, 0.6437], ["O", 0.2642, 0.7991, 0.7866], ["Hf", 0.5908, 0.2479, 0.8184], ["O", 0.898, 0.2958, 0.7552], ["O", 0.2613, 0.5496, 0.8544], ["O", 0.1452, 0.8137, 0.9599], ["Hf", 0.2892, 0.7898, 0.9362], ["O", 0.3468, 0.1965, 0.9615], ["O", 0.7447, 0.2296, 0.7103], ["In", 0.8671, 0.0889, 0.7472]]}, "structure_after_r2scan": {"lattice_angstrom": [[9.567, 5.524, 0.0], [-9.567, 5.524, 0.0], [0.0, 0.0, 46.399]], "sites_fractional": [["Ga", 0.0051, 0.5077, 0.6099], ["Ga", 0.1652, 0.8364, 0.6019], ["Ga", 0.0041, 0.0071, 0.6039], ["Ga", 0.1697, 0.3423, 0.6077], ["Ga", 0.3398, 0.6713, 0.6038], ["Ga", 0.335, 0.1697, 0.604], ["Ga", 0.5014, 0.5001, 0.6031], ["Ga", 0.6738, 0.835, 0.6022], ["Ga", 0.4998, 0.999, 0.6047], ["Ga", 0.6707, 0.3315, 0.6038], ["Ga", 0.8349, 0.6681, 0.6022], ["Ga", 0.8317, 0.162, 0.6088], ["N", 0.1693, 0.6681, 0.5917], ["N", 0.335, 0.0024, 0.5903], ["N", 0.1703, 0.1764, 0.5912], ["N", 0.3339, 0.5011, 0.5908], ["N", 0.5055, 0.8365, 0.5904], ["N", 0.5043, 0.3341, 0.5907], ["N", 0.6678, 0.6655, 0.5892], ["N", 0.8371, 0.0053, 0.5904], ["N", 0.6695, 0.1643, 0.5916], ["N", 0.8393, 0.4999, 0.5912], ["N", 0.9989, 0.8385, 0.5896], ["N", 0.9984, 0.3358, 0.5951], ["Ga", 0.1661, 0.6655, 0.5492], ["Ga", 0.3342, 0.0008, 0.5485], ["Ga", 0.1673, 0.1688, 0.5491], ["Ga", 0.3326, 0.4993, 0.5489], ["Ga", 0.5006, 0.834, 0.5485], ["Ga", 0.5007, 0.3334, 0.5487], ["Ga", 0.6667, 0.6664, 0.5479], ["Ga", 0.8341, 0.0017, 0.5487], ["Ga", 0.6677, 0.1659, 0.5493], ["Ga", 0.835, 0.4996, 0.5491], ["Ga", 0.9995, 0.8345, 0.548], ["Ga", 0.9993, 0.3337, 0.5509], ["N", 0.0, 0.5, 0.5349], ["N", 0.1667, 0.8333, 0.5349], ["N", 0.0, 0.0, 0.5349], ["N", 0.1667, 0.3333, 0.5349], ["N", 0.3333, 0.6667, 0.5349], ["N", 0.3333, 0.1667, 0.5349], ["N", 0.5, 0.5, 0.5349], ["N", 0.6667, 0.8333, 0.5349], ["N", 0.5, 0.0, 0.5349], ["N", 0.6667, 0.3333, 0.5349], ["N", 0.8333, 0.6667, 0.5349], ["N", 0.8333, 0.1667, 0.5349], ["Ga", 0.0, 0.5, 0.4928], ["Ga", 0.1667, 0.8333, 0.4928], ["Ga", 0.0, 0.0, 0.4928], ["Ga", 0.1667, 0.3333, 0.4928], ["Ga", 0.3333, 0.6667, 0.4928], ["Ga", 0.3333, 0.1667, 0.4928], ["Ga", 0.5, 0.5, 0.4928], ["Ga", 0.6667, 0.8333, 0.4928], ["Ga", 0.5, 0.0, 0.4928], ["Ga", 0.6667, 0.3333, 0.4928], ["Ga", 0.8333, 0.6667, 0.4928], ["Ga", 0.8333, 0.1667, 0.4928], ["N", 0.1667, 0.6667, 0.479], ["N", 0.3333, 1.0, 0.479], ["N", 0.1667, 0.1667, 0.479], ["N", 0.3333, 0.5, 0.479], ["N", 0.5, 0.8333, 0.479], ["N", 0.5, 0.3333, 0.479], ["N", 0.6667, 0.6667, 0.479], ["N", 0.8333, 1.0, 0.479], ["N", 0.6667, 0.1667, 0.479], ["N", 0.8333, 0.5, 0.479], ["N", 0.0, 0.8333, 0.479], ["N", 1.0, 0.3333, 0.479], ["Ga", 0.1667, 0.6667, 0.4368], ["Ga", 0.3333, 1.0, 0.4368], ["Ga", 0.1667, 0.1667, 0.4368], ["Ga", 0.3333, 0.5, 0.4368], ["Ga", 0.5, 0.8333, 0.4368], ["Ga", 0.5, 0.3333, 0.4368], ["Ga", 0.6667, 0.6667, 0.4368], ["Ga", 0.8333, 1.0, 0.4368], ["Ga", 0.6667, 0.1667, 0.4368], ["Ga", 0.8333, 0.5, 0.4368], ["Ga", 0.0, 0.8333, 0.4368], ["Ga", 1.0, 0.3333, 0.4368], ["N", 0.0, 0.5, 0.423], ["N", 0.1667, 0.8333, 0.423], ["N", 0.0, 0.0, 0.423], ["N", 0.1667, 0.3333, 0.423], ["N", 0.3333, 0.6667, 0.423], ["N", 0.3333, 0.1667, 0.423], ["N", 0.5, 0.5, 0.423], ["N", 0.6667, 0.8333, 0.423], ["N", 0.5, 0.0, 0.423], ["N", 0.6667, 0.3333, 0.423], ["N", 0.8333, 0.6667, 0.423], ["N", 0.8333, 0.1667, 0.423], ["Ga", 0.0, 0.5, 0.3808], ["Ga", 0.1667, 0.8333, 0.3808], ["Ga", 0.0, 0.0, 0.3808], ["Ga", 0.1667, 0.3333, 0.3808], ["Ga", 0.3333, 0.6667, 0.3808], ["Ga", 0.3333, 0.1667, 0.3808], ["Ga", 0.5, 0.5, 0.3808], ["Ga", 0.6667, 0.8333, 0.3808], ["Ga", 0.5, 0.0, 0.3808], ["Ga", 0.6667, 0.3333, 0.3808], ["Ga", 0.8333, 0.6667, 0.3808], ["Ga", 0.8333, 0.1667, 0.3808], ["N", 0.1667, 0.6667, 0.367], ["N", 0.3333, 1.0, 0.367], ["N", 0.1667, 0.1667, 0.367], ["N", 0.3333, 0.5, 0.367], ["N", 0.5, 0.8333, 0.367], ["N", 0.5, 0.3333, 0.367], ["N", 0.6667, 0.6667, 0.367], ["N", 0.8333, 1.0, 0.367], ["N", 0.6667, 0.1667, 0.367], ["N", 0.8333, 0.5, 0.367], ["N", 0.0, 0.8333, 0.367], ["N", 1.0, 0.3333, 0.367], ["H", 0.3333, 1.0, 0.345], ["H", 0.1667, 0.1667, 0.345], ["H", 0.3333, 0.5, 0.345], ["H", 0.5, 0.8333, 0.345], ["H", 0.6667, 0.6667, 0.345], ["H", 0.6667, 0.1667, 0.345], ["H", 0.8333, 0.5, 0.345], ["H", 0.0, 0.8333, 0.345], ["H", 1.0, 0.3333, 0.345], ["Ga", 0.997, 0.4941, 0.9982], ["Ga", 0.161, 0.8282, 0.0005], ["Ga", 0.9968, 0.0012, 0.0001], ["Ga", 0.1663, 0.333, 0.0005], ["Ga", 0.3321, 0.6646, 0.0007], ["Ga", 0.3303, 0.1684, 0.0011], ["Ga", 0.5006, 0.4992, 0.0008], ["Ga", 0.6656, 0.8316, 0.0002], ["Ga", 0.4974, 0.9961, 0.0002], ["Ga", 0.6626, 0.3291, 0.9995], ["Ga", 0.8302, 0.6637, 0.9996], ["Ga", 0.828, 0.1616, 0.9992], ["N", 0.1617, 0.6618, 0.0136], ["N", 0.3296, 0.9979, 0.0129], ["N", 0.1648, 0.1665, 0.0145], ["N", 0.3335, 0.4991, 0.0141], ["N", 0.4996, 0.8322, 0.0141], ["N", 0.5, 0.3328, 0.0144], ["N", 0.6664, 0.6662, 0.0139], ["N", 0.8292, 0.9979, 0.0143], ["N", 0.6631, 0.1639, 0.0137], ["N", 0.8308, 0.4966, 0.0127], ["N", 0.9965, 0.831, 0.0135], ["N", 0.9967, 0.3287, 0.0132], ["Ga", 0.1655, 0.6655, 0.0556], ["Ga", 0.333, 0.9997, 0.0556], ["Ga", 0.1663, 0.1668, 0.0561], ["Ga", 0.3334, 0.4999, 0.056], ["Ga", 0.5004, 0.8334, 0.056], ["Ga", 0.5006, 0.3336, 0.0561], ["Ga", 0.667, 0.667, 0.0559], ["Ga", 0.8327, 1.0, 0.0559], ["Ga", 0.6665, 0.1665, 0.0557], ["Ga", 0.8333, 0.4996, 0.0552], ["Ga", 0.9993, 0.8331, 0.0557], ["Ga", 0.9994, 0.3327, 0.0554], ["N", 0.0, 0.5, 0.0698], ["N", 0.1667, 0.8333, 0.0698], ["N", 0.0, 0.0, 0.0698], ["N", 0.1667, 0.3333, 0.0698], ["N", 0.3333, 0.6667, 0.0698], ["N", 0.3333, 0.1667, 0.0698], ["N", 0.5, 0.5, 0.0698], ["N", 0.6667, 0.8333, 0.0698], ["N", 0.5, 0.0, 0.0698], ["N", 0.6667, 0.3333, 0.0698], ["N", 0.8333, 0.6667, 0.0698], ["N", 0.8333, 0.1667, 0.0698], ["Ga", 0.0, 0.5, 0.1119], ["Ga", 0.1667, 0.8333, 0.1119], ["Ga", 0.0, 0.0, 0.1119], ["Ga", 0.1667, 0.3333, 0.1119], ["Ga", 0.3333, 0.6667, 0.1119], ["Ga", 0.3333, 0.1667, 0.1119], ["Ga", 0.5, 0.5, 0.1119], ["Ga", 0.6667, 0.8333, 0.1119], ["Ga", 0.5, 0.0, 0.1119], ["Ga", 0.6667, 0.3333, 0.1119], ["Ga", 0.8333, 0.6667, 0.1119], ["Ga", 0.8333, 0.1667, 0.1119], ["N", 0.1667, 0.6667, 0.1257], ["N", 0.3333, 1.0, 0.1257], ["N", 0.1667, 0.1667, 0.1257], ["N", 0.3333, 0.5, 0.1257], ["N", 0.5, 0.8333, 0.1257], ["N", 0.5, 0.3333, 0.1257], ["N", 0.6667, 0.6667, 0.1257], ["N", 0.8333, 1.0, 0.1257], ["N", 0.6667, 0.1667, 0.1257], ["N", 0.8333, 0.5, 0.1257], ["N", 0.0, 0.8333, 0.1257], ["N", 1.0, 0.3333, 0.1257], ["Ga", 0.1667, 0.6667, 0.1679], ["Ga", 0.3333, 1.0, 0.1679], ["Ga", 0.1667, 0.1667, 0.1679], ["Ga", 0.3333, 0.5, 0.1679], ["Ga", 0.5, 0.8333, 0.1679], ["Ga", 0.5, 0.3333, 0.1679], ["Ga", 0.6667, 0.6667, 0.1679], ["Ga", 0.8333, 1.0, 0.1679], ["Ga", 0.6667, 0.1667, 0.1679], ["Ga", 0.8333, 0.5, 0.1679], ["Ga", 0.0, 0.8333, 0.1679], ["Ga", 1.0, 0.3333, 0.1679], ["N", 0.0, 0.5, 0.1817], ["N", 0.1667, 0.8333, 0.1817], ["N", 0.0, 0.0, 0.1817], ["N", 0.1667, 0.3333, 0.1817], ["N", 0.3333, 0.6667, 0.1817], ["N", 0.3333, 0.1667, 0.1817], ["N", 0.5, 0.5, 0.1817], ["N", 0.6667, 0.8333, 0.1817], ["N", 0.5, 0.0, 0.1817], ["N", 0.6667, 0.3333, 0.1817], ["N", 0.8333, 0.6667, 0.1817], ["N", 0.8333, 0.1667, 0.1817], ["Ga", 0.0, 0.5, 0.2239], ["Ga", 0.1667, 0.8333, 0.2239], ["Ga", 0.0, 0.0, 0.2239], ["Ga", 0.1667, 0.3333, 0.2239], ["Ga", 0.3333, 0.6667, 0.2239], ["Ga", 0.3333, 0.1667, 0.2239], ["Ga", 0.5, 0.5, 0.2239], ["Ga", 0.6667, 0.8333, 0.2239], ["Ga", 0.5, 0.0, 0.2239], ["Ga", 0.6667, 0.3333, 0.2239], ["Ga", 0.8333, 0.6667, 0.2239], ["Ga", 0.8333, 0.1667, 0.2239], ["N", 0.1667, 0.6667, 0.2377], ["N", 0.3333, 1.0, 0.2377], ["N", 0.1667, 0.1667, 0.2377], ["N", 0.3333, 0.5, 0.2377], ["N", 0.5, 0.8333, 0.2377], ["N", 0.5, 0.3333, 0.2377], ["N", 0.6667, 0.6667, 0.2377], ["N", 0.8333, 1.0, 0.2377], ["N", 0.6667, 0.1667, 0.2377], ["N", 0.8333, 0.5, 0.2377], ["N", 0.0, 0.8333, 0.2377], ["N", 1.0, 0.3333, 0.2377], ["H", 0.3333, 1.0, 0.2597], ["H", 0.1667, 0.1667, 0.2597], ["H", 0.3333, 0.5, 0.2597], ["H", 0.5, 0.8333, 0.2597], ["H", 0.6667, 0.6667, 0.2597], ["H", 0.6667, 0.1667, 0.2597], ["H", 0.8333, 0.5, 0.2597], ["H", 0.0, 0.8333, 0.2597], ["H", 1.0, 0.3333, 0.2597], ["Hf", 0.3402, 0.3596, 0.9345], ["Hf", 0.9785, 0.0248, 0.8096], ["O", 0.47, 0.8495, 0.8566], ["O", 0.5801, 0.632, 0.7487], ["O", 0.947, 0.3669, 0.8442], ["O", 0.9448, 0.0886, 0.7067], ["O", 0.7991, 0.788, 0.8528], ["O", 0.5334, 0.6425, 0.8526], ["O", 0.611, 0.1727, 0.8556], ["O", 0.8425, 0.7597, 0.9075], ["Hf", 0.4767, 0.157, 0.9367], ["Hf", 0.8792, 0.9418, 0.8836], ["O", 0.3989, 0.8189, 0.7403], ["O", 0.9788, 0.4629, 0.9587], ["O", 0.4978, 0.8097, 0.802], ["O", 0.3472, 0.3047, 0.7341], ["O", 0.6724, 0.4405, 0.7452], ["O", 0.3314, 0.6824, 0.9621], ["O", 0.5163, 0.5107, 0.6428], ["In", 0.2176, 0.5691, 0.6742], ["O", 0.64, 0.6075, 0.6923], ["Hf", 0.4896, 0.9599, 0.7772], ["O", 0.2185, 0.6493, 0.902], ["O", 0.0826, 0.9223, 0.8073], ["O", 0.9785, 0.7303, 0.7363], ["O", 0.1412, 0.8453, 0.6407], ["In", 0.3111, 0.9879, 0.6651], ["O", 0.7748, 0.3932, 0.7956], ["O", 0.1241, 0.5608, 0.7155], ["In", 0.9996, 0.2768, 0.9343], ["Hf", 0.6663, 0.9784, 0.9323], ["O", 0.8441, 0.6494, 0.6411], ["O", 0.0386, 0.5485, 0.6509], ["O", 0.1961, 0.8047, 0.6935], ["O", 0.961, 0.1911, 0.7967], ["O", 0.6486, 0.3101, 0.9591], ["Hf", 0.0768, 0.544, 0.8691], ["O", 0.9394, 0.6083, 0.8712], ["O", 0.8448, 0.5456, 0.6949], ["In", 0.822, 0.4647, 0.9354], ["O", 0.4519, 0.552, 0.9114], ["O", 0.3033, 0.2901, 0.8499], ["O", 0.8009, 0.8348, 0.7337], ["O", 0.686, 0.5016, 0.9101], ["In", 0.4491, 0.4415, 0.7653], ["O", 0.8535, 0.0915, 0.9077], ["O", 0.5094, 0.5049, 0.9609], ["Hf", 0.1903, 0.7627, 0.7375], ["O", 0.4236, 0.0529, 0.8089], ["O", 0.6311, 0.4453, 0.8455], ["O", 0.4823, 0.3388, 0.7997], ["Hf", 0.6496, 0.8416, 0.8333], ["O", 0.8102, 0.1413, 0.9595], ["O", 0.4067, 0.6409, 0.6994], ["O", 0.0234, 0.0455, 0.7628], ["O", 0.181, 0.3697, 0.6495], ["In", 0.6436, 0.1489, 0.67], ["Hf", 0.2912, 0.6446, 0.8119], ["Hf", 0.0003, 0.7166, 0.6704], ["O", 0.9924, 0.0082, 0.9616], ["O", 0.175, 0.278, 0.9066], ["Hf", 0.6953, 0.2785, 0.7547], ["O", 0.4663, 0.8533, 0.9109], ["O", 0.035, 0.068, 0.8532], ["O", 0.9329, 0.3831, 0.9025], ["Hf", 0.8424, 0.9731, 0.6717], ["O", 0.6579, 0.9785, 0.7506], ["O", 0.1866, 0.0736, 0.6978], ["In", 0.673, 0.4828, 0.6635], ["O", 0.3726, 0.6762, 0.643], ["O", 0.7845, 0.8943, 0.8016], ["O", 0.4662, 0.1372, 0.6918], ["O", 0.1797, 0.3434, 0.9606], ["O", 0.3769, 0.5174, 0.8], ["O", 0.7661, 0.0163, 0.8548], ["Hf", 0.537, 0.6821, 0.6657], ["Hf", 0.9406, 0.3567, 0.8002], ["O", 0.6452, 0.8722, 0.6909], ["In", 0.0051, 0.8597, 0.9395], ["Hf", 0.4511, 0.4489, 0.8328], ["Hf", 0.2176, 0.1462, 0.8803], ["O", 0.7005, 0.8249, 0.6411], ["O", 0.8024, 0.1227, 0.6493], ["Hf", 0.3589, 0.141, 0.7257], ["O", 0.6772, 0.3215, 0.6439], ["O", 0.2131, 0.955, 0.7422], ["Hf", 0.4178, 0.6782, 0.8845], ["O", 0.0029, 0.045, 0.6428], ["O", 0.4002, 0.2472, 0.9078], ["In", 0.9244, 0.4171, 0.7104], ["O", 0.4902, 0.9913, 0.9596], ["O", 0.6669, 0.1476, 0.7915], ["O", 0.6605, 0.8229, 0.9596], ["O", 0.9315, 0.8443, 0.6855], ["Hf", 0.7662, 0.6051, 0.8718], ["O", 0.6179, 0.1242, 0.9093], ["O", 0.8226, 0.659, 0.9589], ["Hf", 0.0184, 0.9394, 0.7273], ["Hf", 0.7587, 0.6356, 0.7277], ["In", 0.8035, 0.2083, 0.8746], ["Hf", 0.4582, 0.0012, 0.8786], ["Hf", 0.6519, 0.6627, 0.9326], ["O", 0.1724, 0.7089, 0.8384], ["Hf", 0.5658, 0.789, 0.7296], ["O", 0.1199, 0.5171, 0.791], ["O", 0.0651, 0.9855, 0.9026], ["O", 0.2958, 0.0147, 0.8602], ["In", 0.1778, 0.1974, 0.6662], ["O", 0.3339, 0.9809, 0.9147], ["O", 0.4968, 0.1264, 0.7516], ["Hf", 0.2295, 0.9009, 0.8217], ["O", 0.6617, 0.821, 0.9038], ["O", 0.4842, 0.9939, 0.6443], ["O", 0.3203, 0.1634, 0.6433], ["O", 0.266, 0.8041, 0.7856], ["Hf", 0.594, 0.2564, 0.8183], ["O", 0.898, 0.3124, 0.7531], ["O", 0.2645, 0.553, 0.8532], ["O", 0.1485, 0.8152, 0.9596], ["Hf", 0.2921, 0.7907, 0.9358], ["O", 0.3489, 0.1988, 0.9615], ["O", 0.7365, 0.2436, 0.7093], ["In", 0.8743, 0.0999, 0.7512]]}, "definitions": "The barrier for holes is the channel's valence edge less the insulator's, and that for electrons is the insulator's conduction edge less the channel's. By our own rule, the glass's valence edge passes over one filled level for every 20 anions, which in oxides usually puts it 0.2 to 0.7 eV under the highest, and with nitrogen can put it further. Its conduction edge passes over up to as many empty levels that are spread over fewer than ten atoms.", "run_times": ["r²SCAN and HSE06 on the channel's crystal (4 atoms): 11 s on 16 vCPUs (Intel Xeon).", "melt, quench and vibrations of the glass with PET-MAD, 6 runs (114 atoms): 968 to 2,428 s each on 4 vCPUs (AMD EPYC, Intel Xeon).", "r²SCAN relaxation of the glass in the DFT code, 6 runs (114 atoms): 215 to 693 s each on 16 vCPUs (AMD EPYC, Intel Xeon).", "levels of the glass in the DFT code, once with HSE06 and twice with dielectric-dependent PBE0, 6 runs (114 atoms): 600 to 2,078 s each on 16 vCPUs (AMD EPYC, Intel Xeon).", "melt and quench of the insulator on the channel with PET-MAD, 10 runs (291 atoms): 812 to 2,088 s each on 16 vCPUs (AMD EPYC, Intel Xeon).", "r²SCAN relaxation of the stack in the DFT code, 10 runs (381 atoms): 445 to 1,617 s each on 16 vCPUs (AMD EPYC, Intel Xeon)."]}